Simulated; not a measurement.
{"formula": "MnAu8Ga2", "space_group": "C2/m", "property": "Mössbauer parameters", "of": {"nucleus": "197Au"}, "method": {"name": "r²SCAN", "program": "dft", "known_error": "Those of linear gold(I) were 11 to 38% too small, and those of square-planar gold(III) up to 1.9 mm/s off, most of all where the measured one is near zero. These runs use the DFT code's usual PAW data, as the ground state did."}, "notes": ["The hyperfine field rests on the calculated magnetic order, leaves out its orbital and dipolar parts, which can be as large, and isn't given as a value. It has hardly been tested at this nucleus, and may be several times off.", "Spin–orbit coupling is left out, which can move the gradients at and beside Au. In our tests it moved some heavy elements' by next to nothing, and Bi's in Bi₂Se₃ by over half.", "The gradients are those of the magnetic state, whose order, uneven filling of the orbitals or slight distortion can give a site a gradient or an asymmetry that the structure's symmetry forbids.", "The remaining notes are on the crystal's structure and ground state.", "r²SCAN can give a metal moments that are too large, or that the real one lacks, and can choose the wrong order."], "caution": "Some of these results are doubtful; see the notes after them.", "values": {"sites": {"Au1": {"isomer_shift_mm_per_s": null, "quadrupole_splitting_mm_per_s": 0.55, "Vzz_1e21_V_per_m2": 4.96, "asymmetry": 0.58, "Vzz_axis": "at 54° to its shortest bond (to Ga)", "contact_hyperfine_field_T": null}, "Au2": {"isomer_shift_mm_per_s": null, "quadrupole_splitting_mm_per_s": 0.66, "Vzz_1e21_V_per_m2": 5.78, "asymmetry": 0.66, "Vzz_axis": "at 83° to its shortest bond (to Ga)", "contact_hyperfine_field_T": null}, "Au3": {"isomer_shift_mm_per_s": null, "quadrupole_splitting_mm_per_s": 0.97, "Vzz_1e21_V_per_m2": 8.32, "asymmetry": 0.78, "Vzz_axis": "at 56° to its shortest bond (to Ga)", "contact_hyperfine_field_T": null}, "Au4": {"isomer_shift_mm_per_s": null, "quadrupole_splitting_mm_per_s": 0.84, "Vzz_1e21_V_per_m2": 7.88, "asymmetry": 0.14, "Vzz_axis": "at 47° to its shortest bond (to Mn)", "contact_hyperfine_field_T": null}}}, "structure": {"cell": {"a": 15.186, "b": 4.017, "c": 6.57, "beta": 109.58}, "sites": [["Mn", "2a", 0, 0, 0], ["Au", "4i", 0.0927, 0, 0.4615], ["Au", "4i", 0.1749, 0, 0.9334], ["Au", "4i", 0.3445, 0, 0.7665], ["Au", "4i", 0.4613, 0, 0.2468], ["Ga", "4i", 0.2919, 0, 0.3361]], "relaxed_in": "r²SCAN", "starting_structure": "a calculated one from the Alexandria database"}, "ground_state": {"method": "r²SCAN", "program": "dft", "energy_above_hull_meV_per_atom": 44, "magnetic_order": "antiferromagnetic", "kind_of_order_is_decided_in_this_method": false}, "notes_on_the_results": {"notes": ["The parameters are for atoms at rest. Velocities are for the γ ray of 77.3 keV. The splitting has the sign of eQVzz, for the ground level's tabulated quadrupole moment Q of +547 mb (Stone, IAEA, INDC(NDS)-0833, 2021). A site's number counts its element's sites in the structure's order.", "At Au1 the isomer shift comes out as +0.46 mm/s.", "At Au1, a coarser mesh of k-points changes the quadrupole splitting by 0.03 mm/s.", "At Au1 the calculation gives a contact hyperfine field of size 34.0 T.", "At Au2 the isomer shift comes out as +0.60 mm/s.", "At Au2, a coarser mesh of k-points changes the quadrupole splitting by 0.04 mm/s.", "At Au2 the calculation gives a contact hyperfine field of size 38.3 T.", "At Au3 the isomer shift comes out as +0.80 mm/s.", "At Au3 the calculation gives a contact hyperfine field of size 14.5 T.", "At Au4 the isomer shift comes out as +1.16 mm/s.", "At Au4 the calculation gives a contact hyperfine field of size 86.0 T.", "By Löwdin's projections in the DFT code, Au2's d orbitals hold 9.69 electrons, and dxy + dx²−y² − (dxz + dyz)/2 − dz² is −0.01, with z along the axis of Vzz; Au3's d orbitals hold 9.69 electrons, and dxy + dx²−y² − (dxz + dyz)/2 − dz² is −0.01, with z along the axis of Vzz; Au4's d orbitals hold 9.73 electrons, and dxy + dx²−y² − (dxz + dyz)/2 − dz² is −0.02, with z along the axis of Vzz. These counts move charge from anions to cations, so they compare only between sites with like neighbours, and to about 0.03 electron. A positive imbalance makes Vzz more positive, but uneven p orbitals, which aren't counted, often outweigh it.", "The isomer shift is against a source in Pt, from the density at the nucleus by a straight line that is fitted to the measured shifts of 12 sites. It misses those by nearly a fifth of their range, so the shift isn't given as a value.", "The remaining notes are on the crystal's structure and ground state.", "The magnetic order is undecided, since the lowest states are too close to rank with confidence."]}, "run_times": {"this_property": ["r²SCAN single point with electric field gradients (22 atoms, 576 k-points, spin-polarised): 6.3 min on 16 vCPUs (Intel Xeon).", "r²SCAN single point with electric field gradients on a coarser k-mesh as a check (22 atoms, 225 k-points, spin-polarised): 59 s on 16 vCPUs (Intel Xeon).", "r²SCAN single point (22 atoms, 225 k-points, spin-polarised): 1.7 min on 16 vCPUs (AMD EPYC).", "Together these used 2.4 vCPU-hours."]}}